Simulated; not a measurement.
{"formula": "Ga3Al11", "space_group": "Immm", "property": "optical response and colour of a metal", "method": {"name": "r²SCAN", "program": "dft", "known_error": "In our tests on 21 metals, its reflectance near 633 nm missed the measured one by 4 percentage points in the median, but by 19 to 28 in copper, TiN and AuAl₂, and in an earlier test by 38 in VN."}, "notes": ["The spectrum is that of independent particles, without local fields or spin–orbit coupling. The free electrons' damping isn't calculated, but taken as 0.1 eV. The transitions between bands are smeared by 0.1 eV, and their lifetimes, which would smooth peaks and dips, are left out.", "A reflectance is a flat surface's at normal incidence, and the colour is that of its mirror reflection in daylight. They and ε are means over polarisations. The film is free-standing and has that mean ε, and the sunlight is AM1.5G. The sphere is far smaller than the wavelength, and a value for a range is a mean over photon energy. The dip is the lowest clear local minimum from 390 to 750 nm, and its place is only rough.", "The lowest plasmon is taken as the first energy at which ε₁ rises through zero with an ε₂ under 2, or under 5 if that zero is sharp. The strongest peak of energy loss can lie far higher. Over 8 eV ε₁ often grazes zero, so the plasmon can be many eV wide, and another zero could have counted. Its energy hasn't been tested against measurement."], "structure": {"cell": {"a": 3.803, "b": 11.081, "c": 11.757}, "sites": [["Ga", "2a", 0, 0, 0], ["Ga", "4i", 0, 0, 0.3089], ["Al", "2d", 0.5, 0, 0.5], ["Al", "4h", 0, 0.1707, 0.5], ["Al", "8l", 0, 0.3035, 0.1665], ["Al", "8l", 0, 0.3776, 0.3792]], "relaxed_in": "r²SCAN", "starting_structure": "a calculated one from the Alexandria database"}, "values": {"unscreened_plasma_energy_of_free_electrons_eV": 7.5, "least_unscreened_plasma_energy_over_polarisations_eV": 6.41, "polarisation_of_plasmon_and_onset": "along a", "lowest_plasmon_eV": 14.79, "interband_onset_eV": null, "reflectance_percent": {"450 nm": 88, "550 nm": 86, "633 nm": 85, "650 nm": 84}, "permittivity_at_633_nm": {"ε1": -45, "ε2": 33}, "dip_in_reflectance": {"wavelength_nm": 650, "reflectance_percent": 84}, "interband_ε2": {"0.5 eV": 255, "0.75 eV": 161, "1 eV": 111, "1.25 eV": 74, "1.5 eV": 46, "2 eV": 31, "3 eV": 8.6, "5 eV": 1.6}, "plasmonic_quality_−ε1/ε2_at_633_nm": 1.3, "colour_CIELAB": {"L*": 94, "a*": -1, "b*": -1, "C*": 1}, "sunlight_absorbed_by_an_opaque_piece_percent": 13, "daylight_through_a_10_nm_film_percent": 8, "width_of_hyperbolic_range_eV": 0.0, "absorption_of_a_small_sphere_in_water_um2_per_um3": {"400 to 700 nm": 3.6, "700 to 1350 nm": 1.0}, "mean_interband_ε2_from_800_to_2500_nm": 120}, "ground_state": {"method": "r²SCAN", "program": "dft", "energy_above_hull_meV_per_atom": 145, "magnetic_order": "none"}, "notes_on_the_results": {"notes": ["The free electrons' plasma energy is 7.50 eV (8.9 along a, 7.0 along b and 6.4 along c). The plasmon is given for light polarised along a, where the crystal conducts best. With the transitions between bands, the lowest plasmon lies at 14.79 eV, where that polarisation's ε₁ rises through zero and ε₂, with the free electrons' part, is 0.06.", "For light polarised along a, the ε₂ of the transitions between bands is already over 1 at 0.3 eV, the lowest energy that is looked at, so no onset is given. A clear window, in which it stays under 1 just above the plasmon, is looked for only where the plasmon lies under 5 eV.", "At 633 nm, depending on the polarisation, it reflects 80% along a, 87% along b and 87% along c, a contrast of 7 points.", "The absorption of a small sphere of it in water has no strong, clear peak between 0.5 and 5 eV, but rises to 31 μm² per μm³ by 5 eV. The sphere's plasmon needs ε₁ near −3.5 and a small ε₂."]}, "run_times": {"this_property": ["r²SCAN single point with independent-particle optics (14 atoms, 288 k-points, 144-point k-mesh for the optics, 112 bands, k·p interpolation between the k-points): 1.8 min on 4 vCPUs (AMD EPYC)."]}}